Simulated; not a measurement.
{"material": "TaB₂ on InAlP₂(001)", "family": "semiconductors under one contact", "design": {"semiconductor": "InAlP2", "face": "(001)", "contact": "TaB2"}, "name": "TaB₂ on InAlP₂(001)", "semiconductor": "InAlP2", "semiconductor_face": "(001)", "contact": "TaB2", "contact_structure": "AlB₂ type", "contact_space_group": "P6/mmm", "spin": "none, so any magnetic order is left out", "terminating_element": null, "segregated_element": null, "method": "Periodic cells of alternating semiconductor and contact, each with two interfaces and its own orientation of the contact, which takes the strain. The learned potential PET-MAD chose each cell's endings and arrangement. Our DFT code then relaxed all but the semiconductor's middle in r²SCAN (PAW, 480 eV). A barrier joins r²SCAN's Fermi level to the bulk's HSE06 band edges through the electrostatic potential in that middle, with spin–orbit coupling in the valence edge. It and the interface energy are means of the cell's two interfaces. The interface energy is against the bulk semiconductor and the strained contact, whose strain energy is the learned potential's, at the chemical potentials given, which are in the middle of any range that is left free, and against the pure element for any added atoms. That with no reservoir has each cell at the potentials that favour it least, of those that the two crystals allow with the difference between the two mixed elements held as given. A relaxation has settled once its forces are under 0.12 eV/Å and the next step promises under 0.03 eV, or once they are under 0.35 eV/Å and two steps have gained under 0.03 eV.", "check_against_measurements": {"summary": "The calculated electron barriers were compared with 84 published values, for cleanly laid metals and a few silicides on 16 semiconductors, and their difference between two semiconductors under one contact was 0.42 eV off (root mean square), or 0.38 eV without two partly finished cases. Diamond, SiC, GaN and ZnO were then set aside, as their barriers had been 0.6 to 1.2 eV off in separate checks of changing the contact, and on the other eleven it was 0.30 eV off, against 0.58 eV for predicting none, with barriers that were 0.16 eV too low on average, and nearly 0.4 eV on ZnS, ZnTe and CdTe. The difference between two contacts on one III–V crystal was worse than predicting none, and so was that between two nitrides or other such compounds on Si or Ge. On Ge, counting a later comparison, six of the seven contacts that were calculated under 0.35 eV measure 0.49 to 0.60. The ordered alloys, InAs, GaSb, AlSb, AlP, BP, BAs, BeTe, CdSe, the polar faces of CdS, compound contacts on any of these but Si and Ge, hole barriers, interface energies and the effect of changing the face are unchecked.", "properties": {"electron barrier": {"bar": "missed, with an error in a change of 0.42 eV, against a bar of 0.40 and 1.50 for predicting no change, once two partly finished cases are counted", "least_change_taken_as_resolved": "0.45 eV"}}, "failed": {"a barrier's change between two contacts on one III–V crystal": "an error in a change of 0.22 eV, against a bar of 0.40 and 0.17 for predicting no change", "a barrier's change between two nitrides or other such compounds on Si or Ge": "an error in a change of 0.36 eV, against a bar of 0.40 and 0.26 for predicting no change"}}, "notes": ["every interface is clean and at 0 K; the search lets the outer 3 to 4 Å of each crystal mix, which for a reactive metal can take up most or all of the contact, as that may be only 11 Å thick", "the search is short and can miss the lowest arrangement, and the barriers have no image lowering or band bending", "the k-mesh is shifted to leave out the zone's centre, so states at a band's very edge aren't sampled; a negative barrier means that the Fermi level lies in the band, and its size is rough", "VASP supplied the band edges' small steps from the k-mesh to the true extrema, and the spin–orbit shift", "the two mixed elements' chemical potentials differ as the energies of formation of InP and AlP do, or as nearly as the contact allows", "InAlP₂ is an ordered crystal, which stands for the alloy with equal parts"], "caution": "Some of these results are doubtful; see the notes after them.", "electron_barrier_eV": 1.04, "hole_barrier_eV": 1.19, "hse06_band_gap_eV": 2.23, "interface_energy_J_per_m2": 0.98, "interface_energy_with_no_reservoir_J_per_m2": 2.09, "values_are": "means over the cells", "cells_without_a_result": 0, "barrier_standard_error_eV": 0.12, "barrier_standard_error_is": "from these cells' scatter", "chemical_potentials_against_the_elements_eV": {"In": -0.36, "Al": -1.1, "P": -0.36, "Ta": -1.02, "B": -0.51}, "cells": [{"contact_face": "(10-10)", "contact_strains_percent": [2.6, -4.1], "area_angstrom2": 80.5, "formula": "Al20B79In20P46Ta48", "electron_barrier_eV": 1.27, "hole_barrier_eV": 0.96, "interface_energy_J_per_m2": 1.04, "rough_electron_barriers_at_the_semiconductors_upper_and_lower_faces_from_the_field_in_its_middle_eV": [1.22, 1.32], "k_mesh": [4, 4, 1], "largest_force_eV_per_angstrom": 0.017, "relaxation_settled": true, "thickest_mixed_layer_angstrom": 0.0, "contact_atoms": 127, "contact_atoms_over_3.6_angstrom_from_the_semiconductors": 86, "structure_from_the_learned_potential": {"lattice_angstrom": [[4.012, 8.024, 0.0], [-8.024, 4.012, 0.0], [0.666, -0.843, 39.497]], "species": ["Ta", "Ta", "Ta", "Ta", "Ta", "Ta", "Ta", "Ta", "B", "B", "B", "B", "B", "B", "B", "B", "B", "B", "B", "B", "B", "B", "B", "Ta", "Ta", "Ta", "Ta", "Ta", "Ta", "Ta", "Ta", "P", "P", "P", "P", "P", "P", "In", "In", "In", "In", "In", "P", "P", "P", "P", "P", "Al", "Al", "Al", "Al", "Al", "P", "P", "P", "P", "P", "In", "In", "In", "In", "In", "P", "P", "P", "P", "P", "Al", "Al", "Al", "Al", "Al", "P", "P", "P", "P", "P", "In", "In", "In", "In", "In", "P", "P", "P", "P", "P", "Al", "Al", "Al", "Al", "Al", "P", "P", "P", "P", "P", "In", "In", "In", "In", "In", "P", "P", "P", "P", "P", "Al", "Al", "Al", "Al", "Al", "P", "P", "P", "P", "P", "Ta", "Ta", "Ta", "Ta", "Ta", "Ta", "Ta", "Ta", "B", "B", "B", "B", "B", "B", "B", "B", "B", "B", "B", "B", "B", "B", "B", "B", "Ta", "Ta", "Ta", "Ta", "Ta", "Ta", "Ta", "Ta", "B", "B", "B", "B", "B", "B", "B", "B", "B", "B", "B", "B", "B", "B", "B", "B", "Ta", "Ta", "Ta", "Ta", "Ta", "Ta", "Ta", "Ta", "B", "B", "B", "B", "B", "B", "B", "B", "B", "B", "B", "B", "B", "B", "B", "B", "Ta", "Ta", "Ta", "Ta", "Ta", "Ta", "Ta", "Ta", "B", "B", "B", "B", "B", "B", "B", "B", "B", "B", "B", "B", "B", "B", "B", "B"], "cartesian_positions_angstrom": [[-0.495, 3.624, -15.86], [-1.532, 6.615, -15.86], [-7.516, 4.611, -15.858], [-2.54, 9.629, -15.848], [-4.524, 5.595, -15.828], [1.477, 7.658, -15.832], [-5.534, 8.629, -15.828], [-3.52, 2.58, -15.813], [-1.457, 1.629, -14.979], [-0.576, 8.615, -14.958], [-2.508, 4.604, -14.958], [-3.541, 7.621, -14.949], [-6.519, 6.62, -14.944], [0.486, 5.638, -14.944], [-4.532, 10.63, -14.942], [-5.532, 3.588, -14.927], [-2.054, 8.118, -14.111], [-0.996, 5.126, -14.103], [-3.041, 11.125, -14.083], [-4.014, 4.069, -14.033], [-5.023, 7.097, -14.016], [1.971, 6.174, -14.009], [0.02, 2.122, -14.007], [2.994, 8.168, -13.281], [-2.988, 6.105, -13.272], [-1.974, 3.114, -13.26], [-0.077, 7.169, -13.229], [-6.037, 5.09, -13.222], [1.038, 4.142, -13.215], [-1.064, 10.09, -13.175], [-4.063, 9.093, -13.171], [1.059, 9.143, -12.063], [-4.016, 4.151, -11.988], [-0.943, 5.064, -11.948], [-3.119, 11.207, -11.926], [-2.1, 8.046, -11.764], [-5.581, 8.544, -11.179], [-6.034, 6.117, -10.354], [-2.08, 9.954, -9.773], [-1.984, 6.18, -9.742], [2.047, 6.448, -9.659], [-1.998, 1.224, -9.646], [0.106, 2.028, -8.458], [-4.153, 5.997, -8.435], [-4.013, 2.005, -8.287], [0.004, 6.05, -8.18], [-3.996, 10.03, -8.117], [-0.021, 3.971, -7.04], [-4.0, 4.047, -7.05], [-4.053, 7.954, -7.003], [-7.933, 4.086, -6.993], [-0.032, 8.055, -6.917], [-5.961, 4.029, -5.681], [1.971, 3.992, -5.703], [2.046, 8.047, -5.707], [-2.011, 4.003, -5.72], [-2.053, 8.01, -5.671], [-2.006, 10.03, -4.14], [-6.018, 6.018, -4.14], [2.006, 6.018, -4.14], [-2.006, 2.006, -4.14], [-2.006, 6.018, -4.14], [0.0, 10.03, -2.588], [-4.012, 6.018, -2.588], [-4.012, 10.03, -2.588], [0.0, 2.006, -2.588], [0.0, 6.018, -2.588], [-4.012, 4.012, -1.294], [-4.012, 8.024, -1.294], [0.0, 0.0, -1.294], [0.0, 4.012, -1.294], [0.0, 8.024, -1.294], [-6.018, 4.012, 0.0], [2.006, 4.012, 0.0], [2.006, 8.024, 0.0], [-2.006, 4.012, 0.0], [-2.006, 8.024, 0.0], [-2.006, 10.03, 1.552], [-6.018, 6.018, 1.552], [2.006, 6.018, 1.552], [-2.006, 2.006, 1.552], [-2.006, 6.018, 1.552], [0.0, 10.03, 3.104], [-4.012, 6.018, 3.104], [-4.012, 10.03, 3.104], [0.0, 2.006, 3.104], [0.0, 6.018, 3.104], [-4.012, 4.012, 4.398], [-4.012, 8.024, 4.398], [0.0, 0.0, 4.398], [0.0, 4.012, 4.398], [0.0, 8.024, 4.398], [-6.019, 4.071, 5.687], [2.016, 4.026, 5.722], [2.024, 7.962, 5.706], [-2.01, 3.949, 5.678], [-2.023, 8.056, 5.673], [-2.074, 6.001, 7.136], [-2.104, 10.092, 7.213], [-1.954, 1.935, 7.258], [-5.954, 6.053, 7.301], [2.04, 6.001, 7.356], [-0.06, 9.952, 8.664], [-0.124, 6.056, 8.708], [0.071, 1.885, 8.851], [-3.919, 6.08, 8.903], [-3.971, 9.948, 8.948], [-0.103, 4.016, 9.865], [-3.778, 3.921, 9.898], [-0.502, 8.003, 10.151], [3.9, 7.913, 10.357], [-3.448, 8.034, 10.396], [1.657, 8.268, 10.947], [-1.895, 3.83, 11.414], [1.302, 4.87, 11.651], [-5.021, 2.69, 11.674], [-5.856, 5.787, 11.731], [-1.911, 8.701, 12.864], [-2.805, 1.784, 12.907], [2.189, 6.848, 12.941], [-4.816, 7.79, 12.944], [-3.828, 4.734, 12.955], [-6.901, 3.787, 12.96], [0.137, 2.809, 12.968], [-0.871, 5.724, 12.968], [-3.851, 9.788, 13.711], [0.13, 7.766, 13.719], [-2.852, 6.74, 13.722], [-4.866, 2.739, 13.754], [-0.836, 0.793, 13.763], [-5.861, 5.78, 13.769], [1.168, 4.792, 13.781], [-1.85, 3.762, 13.86], [-2.352, 10.262, 14.638], [-1.357, 7.265, 14.653], [-5.356, 9.288, 14.659], [1.652, 8.297, 14.661], [-4.356, 6.267, 14.662], [0.654, 1.279, 14.674], [-3.37, 3.259, 14.682], [-0.337, 4.28, 14.688], [-0.351, 9.281, 15.542], [-5.364, 4.262, 15.546], [-6.361, 7.285, 15.554], [0.659, 6.281, 15.557], [-3.356, 8.272, 15.559], [-4.363, 11.294, 15.562], [-1.357, 2.268, 15.58], [-2.355, 5.267, 15.582], [-7.366, 5.276, 16.473], [-2.355, 10.281, 16.457], [-3.37, 3.262, 16.48], [1.655, 8.284, 16.467], [-5.358, 9.285, 16.466], [-4.361, 6.272, 16.469], [-1.352, 7.278, 16.464], [-0.339, 4.274, 16.486], [-0.849, 0.758, 17.375], [-3.856, 9.785, 17.365], [-4.866, 2.759, 17.371], [0.151, 7.783, 17.369], [1.161, 4.776, 17.377], [-5.863, 5.773, 17.372], [-2.858, 6.78, 17.374], [-1.854, 3.768, 17.38], [2.158, 6.78, 18.26], [-4.862, 7.782, 18.263], [-1.855, 8.783, 18.262], [-0.851, 5.777, 18.267], [0.155, 2.767, 18.269], [-6.866, 3.767, 18.262], [-3.861, 4.769, 18.266], [-2.858, 1.76, 18.264], [-0.848, 0.76, 19.162], [-3.861, 9.789, 19.16], [-4.863, 2.763, 19.164], [0.151, 7.781, 19.161], [1.158, 4.776, 19.166], [-5.862, 5.774, 19.163], [-2.86, 6.777, 19.163], [-1.854, 3.766, 19.165], [1.656, 8.283, 20.062], [-5.365, 9.293, 20.061], [-2.356, 10.288, 20.06], [-1.358, 7.279, 20.057], [-0.348, 4.272, 20.061], [-7.363, 5.273, 20.056], [-4.361, 6.276, 20.059], [-3.357, 3.26, 20.063], [0.65, 6.283, 20.955], [-6.362, 7.285, 20.954], [-3.366, 8.286, 20.954], [-2.36, 5.267, 20.954], [-1.349, 2.261, 20.955], [-4.363, 11.298, 20.955], [-5.358, 4.266, 20.955], [-0.351, 9.281, 20.955], [1.655, 8.287, 21.853], [-5.369, 9.3, 21.862], [-2.357, 10.29, 21.849], [-1.362, 7.28, 21.84], [-0.346, 4.27, 21.846], [-7.359, 5.276, 21.838], [-4.362, 6.274, 21.852], [-3.355, 3.25, 21.863], [0.14, 7.784, 22.748], [1.16, 4.788, 22.75], [-3.874, 9.796, 22.752], [-2.871, 6.774, 22.744], [-1.855, 3.754, 22.75], [-0.835, 0.769, 22.746], [-5.856, 5.775, 22.749], [-4.855, 2.755, 22.758]]}, "structure_relaxed_in_r2scan": {"lattice_angstrom": [[4.012, 8.024, 0.0], [-8.024, 4.012, 0.0], [0.715, -0.877, 39.556]], "species": ["Ta", "Ta", "Ta", "Ta", "Ta", "Ta", "Ta", "Ta", "B", "B", "B", "B", "B", "B", "B", "B", "B", "B", "B", "B", "B", "B", "B", "Ta", "Ta", "Ta", "Ta", "Ta", "Ta", "Ta", "Ta", "P", "P", "P", "P", "P", "P", "In", "In", "In", "In", "In", "P", "P", "P", "P", "P", "Al", "Al", "Al", "Al", "Al", "P", "P", "P", "P", "P", "In", "In", "In", "In", "In", "P", "P", "P", "P", "P", "Al", "Al", "Al", "Al", "Al", "P", "P", "P", "P", "P", "In", "In", "In", "In", "In", "P", "P", "P", "P", "P", "Al", "Al", "Al", "Al", "Al", "P", "P", "P", "P", "P", "In", "In", "In", "In", "In", "P", "P", "P", "P", "P", "Al", "Al", "Al", "Al", "Al", "P", "P", "P", "P", "P", "Ta", "Ta", "Ta", "Ta", "Ta", "Ta", "Ta", "Ta", "B", "B", "B", "B", "B", "B", "B", "B", "B", "B", "B", "B", "B", "B", "B", "B", "Ta", "Ta", "Ta", "Ta", "Ta", "Ta", "Ta", "Ta", "B", "B", "B", "B", "B", "B", "B", "B", "B", "B", "B", "B", "B", "B", "B", "B", "Ta", "Ta", "Ta", "Ta", "Ta", "Ta", "Ta", "Ta", "B", "B", "B", "B", "B", "B", "B", "B", "B", "B", "B", "B", "B", "B", "B", "B", "Ta", "Ta", "Ta", "Ta", "Ta", "Ta", "Ta", "Ta", "B", "B", "B", "B", "B", "B", "B", "B", "B", "B", "B", "B", "B", "B", "B", "B"], "cartesian_positions_angstrom": [[-0.554, 3.643, -15.885], [-1.556, 6.654, -15.896], [-7.567, 4.638, -15.872], [-2.552, 9.661, -15.892], [-4.556, 5.62, -15.846], [1.43, 7.675, -15.857], [-5.567, 8.649, -15.833], [-3.568, 2.625, -15.857], [-1.529, 1.656, -14.97], [-0.587, 8.67, -14.942], [-2.553, 4.632, -14.957], [-3.569, 7.639, -14.947], [-6.555, 6.638, -14.931], [0.455, 5.658, -14.935], [-4.574, 10.657, -14.949], [-5.563, 3.613, -14.917], [-2.078, 8.161, -14.129], [-1.035, 5.157, -14.094], [-3.075, 11.144, -14.076], [-4.046, 4.08, -14.022], [-5.052, 7.118, -14.004], [1.922, 6.213, -13.998], [-0.035, 2.15, -13.984], [2.944, 8.192, -13.298], [-3.019, 6.13, -13.252], [-2.025, 3.15, -13.248], [-0.143, 7.208, -13.21], [-6.073, 5.111, -13.222], [0.984, 4.145, -13.226], [-1.113, 10.131, -13.1], [-4.069, 9.112, -13.183], [1.018, 9.168, -12.035], [-4.081, 4.233, -11.893], [-0.938, 5.074, -11.927], [-3.195, 11.245, -11.918], [-2.134, 8.037, -11.698], [-5.583, 8.582, -11.193], [-6.033, 6.202, -10.317], [-1.992, 9.988, -9.808], [-2.035, 6.172, -9.722], [2.043, 6.442, -9.607], [-2.018, 1.217, -9.605], [0.106, 2.028, -8.465], [-4.166, 5.993, -8.4], [-4.009, 1.995, -8.247], [-0.03, 6.039, -8.184], [-3.931, 10.019, -8.161], [-0.017, 3.965, -7.036], [-3.995, 4.04, -7.018], [-4.044, 7.968, -6.999], [-7.922, 4.07, -7.013], [-0.034, 8.034, -6.902], [-5.966, 4.027, -5.675], [1.978, 4.001, -5.704], [2.055, 8.037, -5.715], [-2.003, 4.004, -5.708], [-2.052, 8.008, -5.662], [-2.006, 10.03, -4.14], [-6.018, 6.018, -4.14], [2.006, 6.018, -4.14], [-2.006, 2.006, -4.14], [-2.006, 6.018, -4.14], [0.0, 10.03, -2.588], [-4.012, 6.018, -2.588], [-4.012, 10.03, -2.588], [0.0, 2.006, -2.588], [0.0, 6.018, -2.588], [-4.012, 4.012, -1.294], [-4.012, 8.024, -1.294], [0.0, 0.0, -1.294], [0.0, 4.012, -1.294], [0.0, 8.024, -1.294], [-6.018, 4.012, 0.0], [2.006, 4.012, 0.0], [2.006, 8.024, 0.0], [-2.006, 4.012, 0.0], [-2.006, 8.024, 0.0], [-2.006, 10.03, 1.552], [-6.018, 6.018, 1.552], [2.006, 6.018, 1.552], [-2.006, 2.006, 1.552], [-2.006, 6.018, 1.552], [0.0, 10.03, 3.104], [-4.012, 6.018, 3.104], [-4.012, 10.03, 3.104], [0.0, 2.006, 3.104], [0.0, 6.018, 3.104], [-4.012, 4.012, 4.398], [-4.012, 8.024, 4.398], [0.0, 0.0, 4.398], [0.0, 4.012, 4.398], [0.0, 8.024, 4.398], [-6.02, 4.068, 5.691], [2.012, 4.033, 5.719], [2.022, 7.975, 5.704], [-2.01, 3.955, 5.691], [-2.023, 8.068, 5.673], [-2.067, 6.015, 7.133], [-2.103, 10.092, 7.22], [-1.953, 1.934, 7.265], [-5.956, 6.056, 7.287], [2.045, 6.01, 7.333], [-0.058, 10.0, 8.683], [-0.111, 6.092, 8.705], [0.077, 1.907, 8.848], [-3.928, 6.099, 8.881], [-3.984, 9.971, 8.946], [-0.135, 4.039, 9.829], [-3.8, 3.973, 9.923], [-0.462, 8.033, 10.156], [3.923, 7.933, 10.347], [-3.577, 8.04, 10.391], [1.695, 8.306, 10.95], [-1.893, 3.845, 11.426], [1.267, 4.876, 11.619], [-5.002, 2.633, 11.634], [-5.84, 5.782, 11.648], [-1.903, 8.7, 12.876], [-2.796, 1.792, 12.906], [2.188, 6.827, 12.936], [-4.84, 7.791, 12.951], [-3.845, 4.721, 12.935], [-6.879, 3.774, 12.946], [0.169, 2.806, 12.955], [-0.852, 5.722, 12.967], [-3.854, 9.79, 13.69], [0.145, 7.766, 13.721], [-2.85, 6.731, 13.687], [-4.86, 2.736, 13.752], [-0.826, 0.79, 13.729], [-5.855, 5.775, 13.764], [1.178, 4.779, 13.801], [-1.837, 3.758, 13.858], [-2.354, 10.27, 14.631], [-1.345, 7.26, 14.641], [-5.347, 9.277, 14.669], [1.666, 8.301, 14.634], [-4.353, 6.259, 14.65], [0.666, 1.278, 14.66], [-3.355, 3.272, 14.678], [-0.328, 4.272, 14.68], [-0.349, 9.285, 15.57], [-5.354, 4.271, 15.595], [-6.358, 7.274, 15.611], [0.668, 6.274, 15.588], [-3.35, 8.267, 15.569], [-4.351, 11.294, 15.579], [-1.337, 2.276, 15.613], [-2.353, 5.268, 15.605], [-7.358, 5.269, 16.482], [-2.354, 10.277, 16.462], [-3.361, 3.256, 16.483], [1.667, 8.279, 16.474], [-5.344, 9.284, 16.48], [-4.351, 6.267, 16.476], [-1.348, 7.276, 16.467], [-0.33, 4.274, 16.488], [-0.84, 0.753, 17.385], [-3.847, 9.784, 17.373], [-4.858, 2.759, 17.379], [0.161, 7.782, 17.376], [1.171, 4.771, 17.388], [-5.856, 5.771, 17.386], [-2.849, 6.778, 17.387], [-1.847, 3.773, 17.391], [2.166, 6.775, 18.298], [-4.847, 7.771, 18.292], [-1.846, 8.779, 18.29], [-0.841, 5.776, 18.295], [0.161, 2.757, 18.297], [-6.856, 3.764, 18.296], [-3.848, 4.768, 18.289], [-2.843, 1.757, 18.294], [-0.841, 0.759, 19.186], [-3.853, 9.786, 19.18], [-4.852, 2.756, 19.178], [0.156, 7.781, 19.179], [1.166, 4.772, 19.185], [-5.85, 5.771, 19.187], [-2.846, 6.772, 19.184], [-1.843, 3.763, 19.187], [1.67, 8.281, 20.094], [-5.353, 9.288, 20.103], [-2.348, 10.285, 20.094], [-1.348, 7.273, 20.092], [-0.34, 4.265, 20.098], [-7.353, 5.269, 20.099], [-4.349, 6.271, 20.102], [-3.344, 3.259, 20.102], [0.657, 6.278, 20.975], [-6.352, 7.286, 20.976], [-3.351, 8.287, 20.989], [-2.343, 5.264, 20.984], [-1.332, 2.259, 20.981], [-4.349, 11.296, 20.977], [-5.349, 4.26, 20.985], [-0.348, 9.274, 20.981], [1.663, 8.282, 21.896], [-5.364, 9.298, 21.918], [-2.345, 10.292, 21.888], [-1.348, 7.276, 21.889], [-0.333, 4.264, 21.89], [-7.352, 5.27, 21.894], [-4.35, 6.268, 21.906], [-3.342, 3.238, 21.913], [0.164, 7.783, 22.801], [1.17, 4.778, 22.797], [-3.862, 9.791, 22.799], [-2.857, 6.77, 22.794], [-1.838, 3.757, 22.796], [-0.836, 0.765, 22.803], [-5.851, 5.769, 22.801], [-4.849, 2.756, 22.804]]}}, {"contact_face": "(0001)", "contact_strains_percent": [2.1, -4.7], "area_angstrom2": 96.6, "formula": "Al24B96In24P55Ta59", "electron_barrier_eV": 0.99, "hole_barrier_eV": 1.24, "interface_energy_J_per_m2": 1.11, "rough_electron_barriers_at_the_semiconductors_upper_and_lower_faces_from_the_field_in_its_middle_eV": [0.91, 1.08], "k_mesh": [4, 4, 1], "largest_force_eV_per_angstrom": 0.058, "relaxation_settled": true, "thickest_mixed_layer_angstrom": 0.0, "contact_atoms": 155, "contact_atoms_over_3.6_angstrom_from_the_semiconductors": 117, "structure_from_the_learned_potential": {"lattice_angstrom": [[4.012, 8.024, 0.0], [-8.024, 8.024, 0.0], [0.708, -6.698, 39.397]], "species": ["B", "B", "B", "B", "B", "B", "B", "B", "B", "B", "B", "B", "B", "B", "B", "B", "B", "B", "B", "B", "B", "B", "B", "B", "Ta", "Ta", "Ta", "Ta", "Ta", "Ta", "Ta", "Ta", "Ta", "Ta", "Ta", "Ta", "P", "P", "P", "P", "P", "P", "P", "In", "In", "In", "In", "In", "In", "P", "P", "P", "P", "P", "P", "Al", "Al", "Al", "Al", "Al", "Al", "P", "P", "P", "P", "P", "P", "In", "In", "In", "In", "In", "In", "P", "P", "P", "P", "P", "P", "Al", "Al", "Al", "Al", "Al", "Al", "P", "P", "P", "P", "P", "P", "In", "In", "In", "In", "In", "In", "P", "P", "P", "P", "P", "P", "Al", "Al", "Al", "Al", "Al", "Al", "P", "P", "P", "P", "P", "P", "In", "In", "In", "In", "In", "In", "P", "P", "P", "P", "P", "P", "Al", "Al", "Al", "Al", "Al", "Al", "P", "P", "P", "P", "P", "P", "Ta", "Ta", "Ta", "Ta", "Ta", "Ta", "Ta", "Ta", "Ta", "Ta", "Ta", "B", "B", "B", "B", "B", "B", "B", "B", "B", "B", "B", "B", "B", "B", "B", "B", "B", "B", "B", "B", "B", "B", "B", "B", "Ta", "Ta", "Ta", "Ta", "Ta", "Ta", "Ta", "Ta", "Ta", "Ta", "Ta", "Ta", "B", "B", "B", "B", "B", "B", "B", "B", "B", "B", "B", "B", "B", "B", "B", "B", "B", "B", "B", "B", "B", "B", "B", "B", "Ta", "Ta", "Ta", "Ta", "Ta", "Ta", "Ta", "Ta", "Ta", "Ta", "Ta", "Ta", "B", "B", "B", "B", "B", "B", "B", "B", "B", "B", "B", "B", "B", "B", "B", "B", "B", "B", "B", "B", "B", "B", "B", "B", "Ta", "Ta", "Ta", "Ta", "Ta", "Ta", "Ta", "Ta", "Ta", "Ta", "Ta", "Ta"], "cartesian_positions_angstrom": [[2.744, 5.572, -14.657], [-3.829, 14.482, -14.64], [-5.169, 11.808, -14.636], [-2.276, 13.585, -14.628], [-0.145, 3.798, -14.622], [-1.924, 8.235, -14.621], [0.072, 0.207, -14.621], [-2.16, 11.813, -14.618], [-4.945, 8.236, -14.62], [1.198, 6.459, -14.623], [-1.814, 6.458, -14.618], [-4.834, 6.446, -14.619], [1.085, 8.235, -14.613], [-0.248, 5.569, -14.616], [-3.275, 5.566, -14.609], [-3.16, 3.8, -14.603], [1.408, 2.895, -14.603], [-3.492, 9.132, -14.601], [-1.596, 2.903, -14.592], [-3.613, 10.914, -14.599], [-6.497, 9.13, -14.596], [-0.47, 9.134, -14.59], [2.536, 9.132, -14.589], [-0.593, 10.921, -14.586], [-3.753, 12.709, -13.082], [-3.392, 7.358, -13.057], [1.331, 4.679, -13.046], [-6.398, 7.331, -13.036], [-2.041, 10.024, -13.029], [-1.696, 4.694, -13.026], [0.993, 10.033, -13.012], [-0.371, 7.371, -13.024], [-0.019, 2.004, -13.009], [2.647, 7.32, -13.013], [-5.065, 10.008, -13.008], [-0.73, 12.69, -12.995], [-7.897, 8.273, -11.242], [-0.092, 3.825, -11.23], [-4.836, 8.203, -11.227], [-2.494, 11.789, -11.219], [-3.224, 3.847, -11.212], [-1.916, 8.178, -11.217], [1.109, 8.211, -11.217], [2.15, 5.802, -10.289], [-6.012, 10.304, -10.062], [-5.96, 6.095, -10.033], [-1.881, 5.873, -9.954], [1.954, 10.084, -9.659], [-2.067, 10.018, -9.434], [-4.005, 14.03, -8.443], [0.166, 6.0, -8.411], [-3.964, 6.019, -8.366], [0.073, 2.015, -8.266], [-4.188, 10.066, -8.161], [-0.006, 10.034, -8.06], [-4.01, 16.005, -7.055], [0.038, 4.054, -7.02], [-4.048, 7.994, -6.997], [-4.009, 12.106, -6.991], [0.012, 7.926, -6.973], [-3.999, 4.096, -6.94], [-2.01, 12.061, -5.687], [-6.046, 7.998, -5.704], [2.017, 4.032, -5.691], [2.029, 8.007, -5.709], [-1.967, 4.029, -5.7], [-2.021, 8.001, -5.708], [-2.006, 10.03, -4.14], [-6.018, 6.018, -4.14], [-6.018, 10.03, -4.14], [2.006, 6.018, -4.14], [2.006, 10.03, -4.14], [-2.006, 6.018, -4.14], [0.0, 10.03, -2.588], [-4.012, 6.018, -2.588], [-4.012, 10.03, -2.588], [-4.012, 14.041, -2.588], [0.0, 2.006, -2.588], [0.0, 6.018, -2.588], [0.0, 12.035, -1.294], [-4.012, 8.024, -1.294], [-4.012, 12.035, -1.294], [0.0, 0.0, -1.294], [0.0, 4.012, -1.294], [0.0, 8.024, -1.294], [-2.006, 12.035, 0.0], [-6.018, 8.024, 0.0], [2.006, 4.012, 0.0], [2.006, 8.024, 0.0], [-2.006, 4.012, 0.0], [-2.006, 8.024, 0.0], [-2.006, 10.03, 1.552], [-6.018, 6.018, 1.552], [-6.018, 10.03, 1.552], [2.006, 6.018, 1.552], [2.006, 10.03, 1.552], [-2.006, 6.018, 1.552], [0.0, 10.03, 3.104], [-4.012, 6.018, 3.104], [-4.012, 10.03, 3.104], [-4.012, 14.041, 3.104], [0.0, 2.006, 3.104], [0.0, 6.018, 3.104], [0.0, 12.035, 4.398], [-4.012, 8.024, 4.398], [-4.012, 12.035, 4.398], [0.0, 0.0, 4.398], [0.0, 4.012, 4.398], [0.0, 8.024, 4.398], [-1.999, 11.934, 5.64], [-6.024, 8.116, 5.641], [1.981, 4.117, 5.706], [1.994, 8.007, 5.754], [-1.993, 4.015, 5.754], [-1.98, 7.909, 5.705], [-2.007, 14.037, 6.973], [-6.088, 10.132, 7.195], [-1.944, 9.92, 7.194], [2.002, 10.024, 7.305], [1.857, 6.048, 7.411], [-1.864, 5.978, 7.408], [-3.921, 14.055, 8.577], [-4.106, 5.981, 8.578], [-4.015, 10.018, 8.641], [-0.023, 9.854, 8.873], [0.016, 2.159, 8.873], [-0.004, 6.007, 9.26], [-3.744, 12.043, 9.806], [-4.278, 7.993, 9.807], [-7.919, 8.043, 9.822], [-0.104, 11.991, 9.823], [-0.095, 8.122, 10.637], [0.094, 3.89, 10.636], [-6.109, 7.758, 11.287], [-1.915, 12.275, 11.288], [-2.607, 7.684, 11.323], [-5.418, 12.348, 11.322], [2.438, 7.688, 11.355], [-2.439, 4.32, 11.356], [-0.294, 11.36, 13.124], [-2.005, 14.026, 13.121], [0.299, 0.64, 13.127], [-3.383, 11.37, 13.138], [-4.633, 8.653, 13.138], [-2.95, 6.002, 13.16], [2.953, 6.001, 13.16], [-1.279, 3.295, 13.221], [1.28, 8.703, 13.223], [1.6, 3.285, 13.218], [-1.594, 8.714, 13.22], [1.38, 6.86, 14.671], [-1.376, 5.14, 14.671], [-1.522, 6.893, 14.707], [1.529, 5.107, 14.707], [-4.439, 5.112, 14.699], [-3.581, 14.911, 14.701], [-3.463, 13.13, 14.701], [-4.556, 6.893, 14.702], [-1.889, 12.238, 14.707], [-6.13, 7.786, 14.707], [-1.776, 10.484, 14.728], [-6.243, 9.54, 14.727], [-4.802, 10.447, 14.727], [-3.217, 9.576, 14.728], [-4.92, 12.229, 14.746], [-3.098, 7.794, 14.747], [-2.867, 4.226, 14.754], [0.11, 4.22, 14.765], [2.871, 7.774, 14.755], [-0.106, 7.781, 14.768], [1.241, 10.476, 14.768], [-1.238, 1.525, 14.769], [0.217, 2.4, 14.801], [-0.213, 9.599, 14.803], [1.341, 8.669, 16.411], [-5.02, 14.019, 16.374], [-3.34, 11.351, 16.365], [-1.672, 8.686, 16.399], [0.003, 6.0, 16.425], [-6.346, 11.336, 16.396], [-4.678, 8.671, 16.364], [-2.998, 6.003, 16.374], [-1.335, 3.33, 16.41], [-7.683, 8.653, 16.386], [-2.003, 14.023, 16.348], [-0.334, 11.37, 16.387], [2.908, 7.78, 18.079], [-3.447, 13.136, 18.063], [-1.78, 10.466, 18.074], [-0.108, 7.79, 18.086], [1.573, 5.106, 18.076], [-4.782, 10.457, 18.069], [-3.118, 7.787, 18.074], [-1.448, 5.112, 18.082], [0.232, 2.43, 18.079], [-6.119, 7.779, 18.069], [-4.454, 5.119, 18.07], [1.23, 10.462, 18.081], [-1.225, 1.538, 18.081], [-3.564, 14.905, 18.071], [-1.899, 12.245, 18.068], [-0.227, 9.57, 18.081], [1.453, 6.888, 18.083], [-4.9, 12.236, 18.073], [-3.236, 9.566, 18.071], [-1.568, 6.894, 18.078], [0.114, 4.21, 18.084], [-6.238, 9.557, 18.075], [-4.572, 6.889, 18.065], [-2.902, 4.22, 18.079], [1.342, 8.675, 19.758], [-5.01, 14.021, 19.76], [-3.341, 11.351, 19.754], [-1.67, 8.677, 19.758], [0.004, 5.999, 19.754], [-6.347, 11.348, 19.756], [-4.678, 8.675, 19.76], [-3.008, 6.0, 19.758], [-1.334, 3.324, 19.756], [-7.685, 8.672, 19.758], [-2.004, 14.023, 19.759], [-0.333, 11.352, 19.754], [2.903, 7.786, 21.441], [-3.451, 13.133, 21.439], [-1.776, 10.461, 21.44], [-0.103, 7.784, 21.44], [1.567, 5.109, 21.443], [-4.786, 10.464, 21.441], [-3.112, 7.785, 21.438], [-1.44, 5.108, 21.44], [0.231, 2.438, 21.445], [-6.124, 7.786, 21.437], [-4.452, 5.108, 21.439], [1.235, 10.46, 21.444], [-1.226, 1.541, 21.443], [-3.569, 14.914, 21.441], [-1.898, 12.236, 21.441], [-0.222, 9.564, 21.439], [1.447, 6.888, 21.442], [-4.906, 12.238, 21.445], [-3.232, 9.567, 21.437], [-1.56, 6.888, 21.439], [0.111, 4.212, 21.446], [-6.242, 9.568, 21.44], [-4.57, 6.889, 21.437], [-2.898, 4.211, 21.442], [1.34, 8.675, 23.135], [-5.013, 14.025, 23.137], [-3.341, 11.35, 23.141], [-1.668, 8.677, 23.127], [0.003, 5.995, 23.136], [-6.347, 11.352, 23.151], [-4.679, 8.681, 23.119], [-3.005, 5.993, 23.121], [-1.333, 3.327, 23.15], [-7.682, 8.677, 23.131], [-2.007, 14.022, 23.116], [-0.332, 11.345, 23.134]]}, "structure_relaxed_in_r2scan": {"lattice_angstrom": [[4.012, 8.024, 0.0], [-8.024, 8.024, 0.0], [0.741, -6.711, 39.439]], "species": ["B", "B", "B", "B", "B", "B", "B", "B", "B", "B", "B", "B", "B", "B", "B", "B", "B", "B", "B", "B", "B", "B", "B", "B", "Ta", "Ta", "Ta", "Ta", "Ta", "Ta", "Ta", "Ta", "Ta", "Ta", "Ta", "Ta", "P", "P", "P", "P", "P", "P", "P", "In", "In", "In", "In", "In", "In", "P", "P", "P", "P", "P", "P", "Al", "Al", "Al", "Al", "Al", "Al", "P", "P", "P", "P", "P", "P", "In", "In", "In", "In", "In", "In", "P", "P", "P", "P", "P", "P", "Al", "Al", "Al", "Al", "Al", "Al", "P", "P", "P", "P", "P", "P", "In", "In", "In", "In", "In", "In", "P", "P", "P", "P", "P", "P", "Al", "Al", "Al", "Al", "Al", "Al", "P", "P", "P", "P", "P", "P", "In", "In", "In", "In", "In", "In", "P", "P", "P", "P", "P", "P", "Al", "Al", "Al", "Al", "Al", "Al", "P", "P", "P", "P", "P", "P", "Ta", "Ta", "Ta", "Ta", "Ta", "Ta", "Ta", "Ta", "Ta", "Ta", "Ta", "B", "B", "B", "B", "B", "B", "B", "B", "B", "B", "B", "B", "B", "B", "B", "B", "B", "B", "B", "B", "B", "B", "B", "B", "Ta", "Ta", "Ta", "Ta", "Ta", "Ta", "Ta", "Ta", "Ta", "Ta", "Ta", "Ta", "B", "B", "B", "B", "B", "B", "B", "B", "B", "B", "B", "B", "B", "B", "B", "B", "B", "B", "B", "B", "B", "B", "B", "B", "Ta", "Ta", "Ta", "Ta", "Ta", "Ta", "Ta", "Ta", "Ta", "Ta", "Ta", "Ta", "B", "B", "B", "B", "B", "B", "B", "B", "B", "B", "B", "B", "B", "B", "B", "B", "B", "B", "B", "B", "B", "B", "B", "B", "Ta", "Ta", "Ta", "Ta", "Ta", "Ta", "Ta", "Ta", "Ta", "Ta", "Ta", "Ta"], "cartesian_positions_angstrom": [[2.715, 5.575, -14.677], [-3.863, 14.476, -14.681], [-5.196, 11.812, -14.648], [-2.307, 13.582, -14.662], [-0.168, 3.812, -14.676], [-1.952, 8.262, -14.656], [0.038, 0.224, -14.683], [-2.192, 11.813, -14.644], [-4.969, 8.258, -14.675], [1.177, 6.469, -14.654], [-1.844, 6.483, -14.663], [-4.862, 6.453, -14.663], [1.052, 8.26, -14.654], [-0.265, 5.592, -14.662], [-3.3, 5.587, -14.662], [-3.194, 3.81, -14.659], [1.383, 2.907, -14.623], [-3.52, 9.149, -14.617], [-1.626, 2.924, -14.62], [-3.641, 10.917, -14.604], [-6.526, 9.147, -14.637], [-0.507, 9.162, -14.598], [2.499, 9.158, -14.628], [-0.63, 10.93, -14.582], [-3.76, 12.692, -13.096], [-3.432, 7.388, -13.107], [1.293, 4.672, -13.052], [-6.437, 7.363, -13.133], [-2.103, 10.046, -12.991], [-1.713, 4.708, -13.109], [0.975, 10.058, -13.001], [-0.408, 7.411, -13.06], [-0.04, 2.014, -13.018], [2.613, 7.367, -13.056], [-5.1, 9.991, -12.98], [-0.721, 12.687, -13.024], [-7.88, 8.225, -11.291], [-0.2, 3.884, -11.264], [-4.929, 7.979, -11.236], [-2.422, 12.02, -11.196], [-3.211, 3.999, -11.222], [-1.951, 7.946, -11.201], [1.069, 8.175, -11.239], [2.181, 5.771, -10.355], [-5.952, 10.287, -10.127], [-5.912, 6.092, -9.695], [-1.909, 5.82, -9.688], [1.996, 10.098, -9.77], [-2.037, 10.002, -9.64], [-4.076, 14.055, -8.403], [0.24, 5.973, -8.388], [-3.934, 6.0, -8.15], [0.101, 2.024, -8.345], [-4.114, 10.051, -8.24], [0.004, 10.029, -8.168], [-4.014, 16.055, -7.055], [0.057, 4.016, -7.022], [-4.019, 8.054, -6.939], [-4.01, 12.074, -7.011], [0.036, 7.95, -7.008], [-4.002, 3.996, -6.883], [-2.028, 12.045, -5.674], [-6.046, 8.015, -5.694], [2.029, 4.018, -5.684], [2.03, 8.024, -5.702], [-1.949, 4.01, -5.687], [-1.98, 8.015, -5.697], [-2.006, 10.03, -4.14], [-6.018, 6.018, -4.14], [-6.018, 10.03, -4.14], [2.006, 6.018, -4.14], [2.006, 10.03, -4.14], [-2.006, 6.018, -4.14], [0.0, 10.03, -2.588], [-4.012, 6.018, -2.588], [-4.012, 10.03, -2.588], [-4.012, 14.041, -2.588], [0.0, 2.006, -2.588], [0.0, 6.018, -2.588], [0.0, 12.035, -1.294], [-4.012, 8.024, -1.294], [-4.012, 12.035, -1.294], [0.0, 0.0, -1.294], [0.0, 4.012, -1.294], [0.0, 8.024, -1.294], [-2.006, 12.035, 0.0], [-6.018, 8.024, 0.0], [2.006, 4.012, 0.0], [2.006, 8.024, 0.0], [-2.006, 4.012, 0.0], [-2.006, 8.024, 0.0], [-2.006, 10.03, 1.552], [-6.018, 6.018, 1.552], [-6.018, 10.03, 1.552], [2.006, 6.018, 1.552], [2.006, 10.03, 1.552], [-2.006, 6.018, 1.552], [0.0, 10.03, 3.104], [-4.012, 6.018, 3.104], [-4.012, 10.03, 3.104], [-4.012, 14.041, 3.104], [0.0, 2.006, 3.104], [0.0, 6.018, 3.104], [0.0, 12.035, 4.398], [-4.012, 8.024, 4.398], [-4.012, 12.035, 4.398], [0.0, 0.0, 4.398], [0.0, 4.012, 4.398], [0.0, 8.024, 4.398], [-2.0, 11.933, 5.637], [-6.024, 8.119, 5.638], [1.979, 4.125, 5.701], [1.993, 8.008, 5.753], [-1.994, 4.02, 5.752], [-1.98, 7.903, 5.7], [-2.007, 14.037, 6.971], [-6.098, 10.14, 7.19], [-1.93, 9.911, 7.19], [2.003, 10.026, 7.309], [1.847, 6.049, 7.42], [-1.851, 5.977, 7.42], [-3.922, 14.055, 8.574], [-4.104, 5.986, 8.575], [-4.014, 10.022, 8.62], [-0.026, 9.849, 8.881], [0.02, 2.17, 8.88], [-0.002, 6.01, 9.284], [-3.719, 12.036, 9.781], [-4.305, 8.006, 9.78], [-7.905, 8.052, 9.803], [-0.122, 11.989, 9.804], [-0.097, 8.141, 10.693], [0.09, 3.876, 10.689], [-6.114, 7.784, 11.278], [-1.913, 12.255, 11.286], [-2.684, 7.712, 11.35], [-5.344, 12.324, 11.352], [2.467, 7.722, 11.36], [-2.476, 4.284, 11.369], [-0.322, 11.404, 13.099], [-2.006, 14.034, 13.081], [0.324, 0.602, 13.088], [-3.393, 11.391, 13.119], [-4.63, 8.64, 13.108], [-2.931, 5.999, 13.18], [2.935, 6.013, 13.175], [-1.278, 3.332, 13.224], [1.29, 8.676, 13.223], [1.599, 3.315, 13.223], [-1.599, 8.692, 13.22], [1.401, 6.876, 14.68], [-1.395, 5.137, 14.677], [-1.529, 6.898, 14.705], [1.537, 5.113, 14.703], [-4.45, 5.115, 14.697], [-3.569, 14.921, 14.705], [-3.458, 13.13, 14.683], [-4.56, 6.904, 14.689], [-1.891, 12.244, 14.718], [-6.129, 7.792, 14.719], [-1.775, 10.487, 14.724], [-6.248, 9.544, 14.717], [-4.802, 10.445, 14.717], [-3.22, 9.584, 14.714], [-4.911, 12.229, 14.765], [-3.108, 7.803, 14.766], [-2.879, 4.224, 14.767], [0.11, 4.232, 14.756], [2.881, 7.787, 14.765], [-0.103, 7.779, 14.757], [1.236, 10.481, 14.752], [-1.233, 1.527, 14.754], [0.216, 2.402, 14.789], [-0.213, 9.604, 14.785], [1.341, 8.675, 16.445], [-5.01, 14.02, 16.382], [-3.345, 11.36, 16.419], [-1.676, 8.695, 16.434], [0.0, 6.006, 16.414], [-6.348, 11.341, 16.434], [-4.679, 8.677, 16.428], [-3.008, 6.016, 16.378], [-1.34, 3.34, 16.437], [-7.692, 8.672, 16.464], [-2.004, 14.032, 16.363], [-0.331, 11.365, 16.455], [2.904, 7.779, 18.084], [-3.45, 13.138, 18.06], [-1.78, 10.468, 18.093], [-0.109, 7.789, 18.096], [1.572, 5.106, 18.075], [-4.785, 10.466, 18.079], [-3.12, 7.789, 18.083], [-1.446, 5.112, 18.077], [0.231, 2.438, 18.092], [-6.123, 7.779, 18.074], [-4.45, 5.116, 18.075], [1.236, 10.465, 18.093], [-1.228, 1.55, 18.09], [-3.571, 14.912, 18.078], [-1.896, 12.248, 18.078], [-0.222, 9.577, 18.086], [1.45, 6.892, 18.072], [-4.9, 12.24, 18.089], [-3.234, 9.572, 18.074], [-1.57, 6.901, 18.072], [0.113, 4.217, 18.096], [-6.238, 9.572, 18.086], [-4.57, 6.89, 18.058], [-2.898, 4.224, 18.088], [1.34, 8.676, 19.766], [-5.008, 14.026, 19.755], [-3.341, 11.349, 19.778], [-1.668, 8.674, 19.762], [0.003, 6.005, 19.733], [-6.35, 11.36, 19.796], [-4.684, 8.683, 19.747], [-3.002, 6.003, 19.746], [-1.33, 3.329, 19.797], [-7.683, 8.672, 19.755], [-1.998, 14.021, 19.743], [-0.334, 11.352, 19.782], [2.906, 7.787, 21.438], [-3.448, 13.132, 21.425], [-1.773, 10.457, 21.454], [-0.104, 7.781, 21.441], [1.569, 5.11, 21.438], [-4.781, 10.463, 21.455], [-3.113, 7.784, 21.442], [-1.44, 5.11, 21.436], [0.234, 2.442, 21.46], [-6.123, 7.787, 21.43], [-4.451, 5.108, 21.426], [1.238, 10.457, 21.45], [-1.222, 1.549, 21.443], [-3.565, 14.917, 21.448], [-1.896, 12.24, 21.44], [-0.22, 9.566, 21.437], [1.447, 6.894, 21.446], [-4.906, 12.246, 21.461], [-3.231, 9.571, 21.428], [-1.561, 6.892, 21.433], [0.11, 4.225, 21.46], [-6.239, 9.574, 21.434], [-4.57, 6.896, 21.431], [-2.895, 4.217, 21.445], [1.342, 8.672, 23.096], [-5.011, 14.033, 23.096], [-3.343, 11.36, 23.146], [-1.661, 8.669, 23.093], [-0.001, 5.999, 23.106], [-6.352, 11.357, 23.15], [-4.671, 8.678, 23.081], [-3.003, 5.988, 23.085], [-1.327, 3.324, 23.141], [-7.671, 8.682, 23.099], [-2.002, 14.021, 23.066], [-0.327, 11.347, 23.121]]}}, {"contact_face": "(0001)", "contact_strains_percent": [6.0, 2.0], "area_angstrom2": 80.5, "formula": "Al20B72In20P46Ta45", "electron_barrier_eV": 0.87, "hole_barrier_eV": 1.37, "interface_energy_J_per_m2": 0.77, "rough_electron_barriers_at_the_semiconductors_upper_and_lower_faces_from_the_field_in_its_middle_eV": [1.08, 0.65], "k_mesh": [6, 2, 1], "largest_force_eV_per_angstrom": 0.081, "relaxation_settled": true, "thickest_mixed_layer_angstrom": 0.0, "contact_atoms": 117, "contact_atoms_over_3.6_angstrom_from_the_semiconductors": 85, "structure_from_the_learned_potential": {"lattice_angstrom": [[4.012, 4.012, 0.0], [-12.035, 8.024, 0.0], [0.89, -0.767, 39.23]], "species": ["Ta", "Ta", "Ta", "Ta", "Ta", "Ta", "Ta", "Ta", "Ta", "B", "B", "B", "B", "B", "B", "B", "B", "B", "B", "B", "B", "B", "B", "B", "B", "B", "B", "Ta", "Ta", "Ta", "Ta", "Ta", "Ta", "Ta", "Ta", "Ta", "P", "P", "P", "P", "P", "P", "In", "In", "In", "In", "In", "P", "P", "P", "P", "P", "Al", "Al", "Al", "Al", "Al", "P", "P", "P", "P", "P", "In", "In", "In", "In", "In", "P", "P", "P", "P", "P", "Al", "Al", "Al", "Al", "Al", "P", "P", "P", "P", "P", "In", "In", "In", "In", "In", "P", "P", "P", "P", "P", "Al", "Al", "Al", "Al", "Al", "P", "P", "P", "P", "P", "In", "In", "In", "In", "In", "P", "P", "P", "P", "P", "Al", "Al", "Al", "Al", "Al", "P", "P", "P", "P", "P", "Ta", "Ta", "Ta", "Ta", "Ta", "Ta", "Ta", "Ta", "Ta", "B", "B", "B", "B", "B", "B", "B", "B", "B", "B", "B", "B", "B", "B", "B", "B", "B", "B", "Ta", "Ta", "Ta", "Ta", "Ta", "Ta", "Ta", "Ta", "Ta", "B", "B", "B", "B", "B", "B", "B", "B", "B", "B", "B", "B", "B", "B", "B", "B", "B", "B", "Ta", "Ta", "Ta", "Ta", "Ta", "Ta", "Ta", "Ta", "Ta", "B", "B", "B", "B", "B", "B", "B", "B", "B", "B", "B", "B", "B", "B", "B", "B", "B", "B"], "cartesian_positions_angstrom": [[-4.831, 4.606, -16.521], [-7.066, 6.832, -16.512], [-3.939, 7.733, -16.51], [-6.177, 9.945, -16.509], [-9.304, 9.058, -16.51], [-1.712, 5.5, -16.506], [0.488, 3.269, -16.489], [3.619, 4.146, -16.495], [-2.612, 2.373, -16.49], [-2.141, 7.302, -14.925], [-8.865, 7.254, -14.924], [-3.499, 5.953, -14.916], [-5.732, 8.169, -14.912], [0.926, 1.478, -14.906], [-5.264, 6.401, -14.905], [-6.617, 5.052, -14.894], [-7.494, 8.617, -14.894], [1.817, 4.586, -14.882], [-10.63, 7.709, -14.891], [-3.036, 4.182, -14.885], [-4.388, 9.501, -14.885], [2.27, 2.823, -14.883], [-0.383, 6.83, -14.881], [-7.961, 10.382, -14.876], [-1.29, 3.716, -14.875], [-0.843, 1.927, -14.868], [0.048, 5.059, -14.859], [-4.839, 4.598, -13.446], [-9.331, 9.025, -13.428], [-1.755, 5.54, -13.389], [3.618, 4.155, -13.381], [-7.079, 6.872, -13.39], [-3.923, 7.709, -13.384], [-2.594, 2.364, -13.37], [-6.124, 9.932, -13.362], [0.466, 3.27, -13.276], [0.963, 1.344, -11.722], [-8.818, 7.396, -11.665], [-5.643, 7.908, -11.567], [-1.491, 3.831, -11.556], [1.939, 4.395, -11.557], [-2.15, 7.871, -11.516], [-6.016, 9.943, -9.986], [-1.969, 5.894, -9.936], [-6.079, 5.93, -9.925], [1.965, 2.413, -9.725], [-1.98, 2.119, -9.699], [-4.009, 5.954, -8.391], [-7.98, 10.056, -8.362], [-0.044, 6.032, -8.283], [-8.056, 5.968, -8.324], [0.001, 2.072, -8.141], [-4.007, 7.975, -7.039], [-8.009, 8.0, -7.05], [-4.048, 4.029, -6.993], [-11.986, 8.023, -6.97], [-0.017, 4.067, -6.901], [-9.984, 8.023, -5.71], [-2.028, 8.018, -5.707], [-6.012, 8.015, -5.738], [2.036, 4.013, -5.696], [-2.047, 4.024, -5.684], [-6.018, 10.03, -4.14], [-2.006, 6.018, -4.14], [-6.018, 6.018, -4.14], [2.006, 2.006, -4.14], [-2.006, 2.006, -4.14], [-8.024, 6.018, -2.588], [0.0, 6.018, -2.588], [-4.012, 6.018, -2.588], [-8.024, 10.03, -2.588], [0.0, 2.006, -2.588], [-8.024, 8.024, -1.294], [-4.012, 4.012, -1.294], [-4.012, 8.024, -1.294], [0.0, 0.0, -1.294], [0.0, 4.012, -1.294], [-10.03, 8.024, 0.0], [-2.006, 8.024, 0.0], [-6.018, 8.024, 0.0], [2.006, 4.012, 0.0], [-2.006, 4.012, 0.0], [-6.018, 10.03, 1.552], [-2.006, 6.018, 1.552], [-6.018, 6.018, 1.552], [2.006, 2.006, 1.552], [-2.006, 2.006, 1.552], [-8.024, 6.018, 3.104], [0.0, 6.018, 3.104], [-4.012, 6.018, 3.104], [-8.024, 10.03, 3.104], [0.0, 2.006, 3.104], [-8.024, 8.024, 4.398], [-4.012, 4.012, 4.398], [-4.012, 8.024, 4.398], [0.0, 0.0, 4.398], [0.0, 4.012, 4.398], [-10.022, 8.021, 5.688], [-2.001, 8.039, 5.736], [-6.016, 7.929, 5.686], [2.009, 4.054, 5.675], [-2.022, 4.019, 5.704], [-5.947, 9.961, 7.141], [1.975, 2.049, 7.185], [-2.032, 6.02, 7.267], [-2.034, 2.025, 7.27], [-6.03, 5.997, 7.373], [-7.975, 10.011, 8.623], [0.009, 2.094, 8.776], [-0.026, 5.886, 8.829], [-3.986, 6.08, 8.906], [-8.116, 5.935, 8.881], [-11.872, 8.006, 9.818], [-8.22, 8.065, 9.926], [-3.958, 3.946, 9.95], [0.135, 3.964, 10.351], [-4.09, 8.023, 10.43], [-10.129, 8.616, 11.294], [2.419, 3.958, 11.296], [-2.091, 3.465, 11.316], [-5.832, 4.261, 11.322], [-6.394, 7.82, 11.317], [1.432, 2.473, 13.055], [-7.559, 11.462, 13.069], [-8.358, 8.255, 13.072], [-3.955, 3.844, 13.084], [-1.776, 1.641, 13.101], [-6.171, 6.051, 13.108], [-3.034, 7.016, 13.143], [-5.287, 9.12, 13.137], [-0.859, 4.684, 13.144], [-9.739, 6.956, 14.565], [-7.08, 9.631, 14.569], [-8.855, 10.064, 14.57], [0.046, 1.154, 14.579], [-0.395, 2.931, 14.59], [-10.202, 8.716, 14.59], [-2.626, 5.168, 14.602], [-1.266, 6.518, 14.603], [0.954, 4.286, 14.598], [-4.39, 5.618, 14.605], [-7.96, 6.505, 14.602], [0.491, 6.066, 14.61], [2.712, 3.818, 14.608], [-4.855, 7.386, 14.62], [-3.483, 8.751, 14.626], [-6.61, 7.858, 14.641], [-2.172, 3.412, 14.647], [-5.734, 4.266, 14.649], [-7.523, 11.41, 16.196], [1.397, 2.483, 16.197], [-8.411, 8.289, 16.204], [-1.728, 1.605, 16.215], [-5.291, 9.19, 16.223], [-0.829, 4.723, 16.229], [-6.174, 6.063, 16.228], [-3.057, 6.954, 16.234], [-3.951, 3.839, 16.23], [-9.744, 6.962, 17.843], [-6.623, 7.856, 17.85], [0.064, 1.161, 17.844], [-8.852, 10.079, 17.842], [-2.159, 3.393, 17.855], [0.958, 4.281, 17.847], [-4.39, 5.627, 17.857], [-1.268, 6.514, 17.854], [-3.502, 8.747, 17.854], [-7.083, 9.626, 17.843], [-7.972, 6.508, 17.85], [2.727, 3.824, 17.842], [-10.203, 8.73, 17.841], [0.502, 6.056, 17.853], [-0.389, 2.934, 17.847], [-5.74, 4.277, 17.858], [-2.617, 5.167, 17.855], [-4.848, 7.401, 17.854], [-7.522, 11.41, 19.47], [-8.414, 8.294, 19.469], [-1.721, 1.602, 19.47], [1.395, 2.494, 19.473], [-3.946, 3.835, 19.469], [-0.826, 4.724, 19.472], [-6.18, 6.067, 19.47], [-3.057, 6.958, 19.472], [-5.292, 9.187, 19.472], [-9.746, 6.96, 21.093], [-6.623, 7.854, 21.088], [0.06, 1.163, 21.097], [-8.856, 10.08, 21.095], [-2.158, 3.396, 21.094], [0.959, 4.289, 21.095], [-4.386, 5.627, 21.088], [-1.266, 6.517, 21.088], [-3.498, 8.747, 21.088], [-7.083, 9.624, 21.096], [-7.972, 6.506, 21.09], [2.725, 3.828, 21.1], [-10.205, 8.732, 21.098], [0.506, 6.059, 21.093], [-0.394, 2.936, 21.098], [-5.735, 4.28, 21.088], [-2.613, 5.171, 21.09], [-4.848, 7.398, 21.09]]}, "structure_relaxed_in_r2scan": {"lattice_angstrom": [[4.012, 4.012, 0.0], [-12.035, 8.024, 0.0], [0.862, -0.741, 39.113]], "species": ["Ta", "Ta", "Ta", "Ta", "Ta", "Ta", "Ta", "Ta", "Ta", "B", "B", "B", "B", "B", "B", "B", "B", "B", "B", "B", "B", "B", "B", "B", "B", "B", "B", "Ta", "Ta", "Ta", "Ta", "Ta", "Ta", "Ta", "Ta", "Ta", "P", "P", "P", "P", "P", "P", "In", "In", "In", "In", "In", "P", "P", "P", "P", "P", "Al", "Al", "Al", "Al", "Al", "P", "P", "P", "P", "P", "In", "In", "In", "In", "In", "P", "P", "P", "P", "P", "Al", "Al", "Al", "Al", "Al", "P", "P", "P", "P", "P", "In", "In", "In", "In", "In", "P", "P", "P", "P", "P", "Al", "Al", "Al", "Al", "Al", "P", "P", "P", "P", "P", "In", "In", "In", "In", "In", "P", "P", "P", "P", "P", "Al", "Al", "Al", "Al", "Al", "P", "P", "P", "P", "P", "Ta", "Ta", "Ta", "Ta", "Ta", "Ta", "Ta", "Ta", "Ta", "B", "B", "B", "B", "B", "B", "B", "B", "B", "B", "B", "B", "B", "B", "B", "B", "B", "B", "Ta", "Ta", "Ta", "Ta", "Ta", "Ta", "Ta", "Ta", "Ta", "B", "B", "B", "B", "B", "B", "B", "B", "B", "B", "B", "B", "B", "B", "B", "B", "B", "B", "Ta", "Ta", "Ta", "Ta", "Ta", "Ta", "Ta", "Ta", "Ta", "B", "B", "B", "B", "B", "B", "B", "B", "B", "B", "B", "B", "B", "B", "B", "B", "B", "B"], "cartesian_positions_angstrom": [[-4.788, 4.577, -16.51], [-7.036, 6.794, -16.5], [-3.911, 7.705, -16.489], [-6.16, 9.914, -16.482], [-9.265, 9.037, -16.501], [-1.674, 5.494, -16.491], [0.505, 3.232, -16.46], [3.645, 4.119, -16.48], [-2.586, 2.338, -16.464], [-2.1, 7.286, -14.898], [-8.845, 7.214, -14.89], [-3.474, 5.919, -14.866], [-5.699, 8.144, -14.867], [0.94, 1.439, -14.86], [-5.226, 6.366, -14.851], [-6.59, 5.022, -14.848], [-7.454, 8.576, -14.839], [1.847, 4.553, -14.843], [-10.59, 7.692, -14.847], [-2.986, 4.162, -14.852], [-4.361, 9.464, -14.826], [2.302, 2.793, -14.838], [-0.359, 6.788, -14.847], [-7.942, 10.345, -14.838], [-1.269, 3.671, -14.827], [-0.835, 1.877, -14.796], [0.071, 5.024, -14.815], [-4.807, 4.548, -13.448], [-9.3, 8.992, -13.405], [-1.719, 5.505, -13.373], [3.64, 4.103, -13.343], [-7.031, 6.842, -13.368], [-3.88, 7.694, -13.358], [-2.609, 2.328, -13.34], [-6.106, 9.915, -13.311], [0.498, 3.225, -13.254], [0.992, 1.297, -11.709], [-8.753, 7.364, -11.663], [-5.603, 7.912, -11.588], [-1.44, 3.804, -11.584], [1.942, 4.352, -11.538], [-2.144, 8.043, -11.472], [-6.076, 9.956, -10.025], [-2.015, 5.947, -10.045], [-6.112, 6.008, -9.859], [1.928, 2.397, -9.694], [-2.054, 2.143, -9.736], [-4.006, 5.982, -8.395], [-8.005, 10.064, -8.36], [-0.1, 6.041, -8.308], [-8.121, 5.998, -8.315], [-0.062, 2.078, -8.166], [-4.013, 7.993, -7.044], [-8.04, 8.008, -7.037], [-4.06, 4.039, -7.016], [-12.016, 8.034, -6.977], [-0.044, 4.077, -6.926], [-10.016, 8.032, -5.7], [-2.033, 8.025, -5.703], [-6.028, 8.016, -5.732], [2.006, 4.015, -5.699], [-2.063, 4.026, -5.684], [-6.018, 10.03, -4.14], [-2.006, 6.018, -4.14], [-6.018, 6.018, -4.14], [2.006, 2.006, -4.14], [-2.006, 2.006, -4.14], [-8.024, 6.018, -2.588], [0.0, 6.018, -2.588], [-4.012, 6.018, -2.588], [-8.024, 10.03, -2.588], [0.0, 2.006, -2.588], [-8.024, 8.024, -1.294], [-4.012, 4.012, -1.294], [-4.012, 8.024, -1.294], [0.0, 0.0, -1.294], [0.0, 4.012, -1.294], [-10.03, 8.024, 0.0], [-2.006, 8.024, 0.0], [-6.018, 8.024, 0.0], [2.006, 4.012, 0.0], [-2.006, 4.012, 0.0], [-6.018, 10.03, 1.552], [-2.006, 6.018, 1.552], [-6.018, 6.018, 1.552], [2.006, 2.006, 1.552], [-2.006, 2.006, 1.552], [-8.024, 6.018, 3.104], [0.0, 6.018, 3.104], [-4.012, 6.018, 3.104], [-8.024, 10.03, 3.104], [0.0, 2.006, 3.104], [-8.024, 8.024, 4.398], [-4.012, 4.012, 4.398], [-4.012, 8.024, 4.398], [0.0, 0.0, 4.398], [0.0, 4.012, 4.398], [-10.026, 8.018, 5.691], [-2.004, 8.041, 5.736], [-6.016, 7.931, 5.687], [2.01, 4.067, 5.675], [-2.019, 4.023, 5.706], [-5.942, 9.954, 7.163], [1.968, 2.056, 7.185], [-2.026, 6.022, 7.292], [-2.027, 2.033, 7.294], [-6.034, 5.997, 7.393], [-7.987, 10.005, 8.631], [0.022, 2.123, 8.799], [-0.015, 5.897, 8.857], [-3.989, 6.095, 8.925], [-8.12, 5.929, 8.913], [-11.863, 8.02, 9.806], [-8.246, 8.06, 9.956], [-3.958, 3.964, 9.968], [0.135, 3.994, 10.433], [-4.1, 8.021, 10.502], [-10.148, 8.639, 11.317], [2.466, 3.939, 11.328], [-2.096, 3.464, 11.323], [-5.836, 4.255, 11.332], [-6.406, 7.844, 11.332], [1.446, 2.48, 13.042], [-7.54, 11.456, 13.061], [-8.36, 8.246, 13.061], [-3.949, 3.837, 13.069], [-1.773, 1.638, 13.09], [-6.16, 6.052, 13.101], [-3.013, 7.004, 13.134], [-5.289, 9.125, 13.126], [-0.872, 4.69, 13.122], [-9.725, 6.962, 14.545], [-7.085, 9.621, 14.531], [-8.859, 10.066, 14.531], [0.048, 1.139, 14.535], [-0.397, 2.924, 14.545], [-10.208, 8.718, 14.579], [-2.633, 5.155, 14.571], [-1.252, 6.528, 14.579], [0.963, 4.296, 14.567], [-4.39, 5.615, 14.576], [-7.957, 6.512, 14.568], [0.496, 6.058, 14.575], [2.713, 3.808, 14.598], [-4.852, 7.393, 14.588], [-3.471, 8.749, 14.589], [-6.596, 7.867, 14.626], [-2.156, 3.422, 14.629], [-5.732, 4.262, 14.631], [-7.528, 11.397, 16.206], [1.382, 2.471, 16.203], [-8.411, 8.292, 16.207], [-1.715, 1.619, 16.217], [-5.287, 9.199, 16.227], [-0.82, 4.721, 16.226], [-6.177, 6.066, 16.225], [-3.053, 6.953, 16.228], [-3.948, 3.846, 16.23], [-9.732, 6.973, 17.806], [-6.612, 7.864, 17.813], [0.074, 1.16, 17.801], [-8.844, 10.088, 17.798], [-2.151, 3.403, 17.818], [0.976, 4.292, 17.809], [-4.378, 5.636, 17.807], [-1.251, 6.529, 17.814], [-3.487, 8.752, 17.811], [-7.087, 9.613, 17.806], [-7.978, 6.498, 17.808], [2.721, 3.815, 17.803], [-10.213, 8.716, 17.8], [0.502, 6.05, 17.805], [-0.397, 2.921, 17.806], [-5.746, 4.268, 17.815], [-2.623, 5.156, 17.806], [-4.86, 7.392, 17.818], [-7.521, 11.409, 19.442], [-8.412, 8.305, 19.424], [-1.708, 1.6, 19.42], [1.389, 2.488, 19.411], [-3.941, 3.837, 19.423], [-0.82, 4.729, 19.412], [-6.183, 6.062, 19.427], [-3.056, 6.957, 19.413], [-5.285, 9.185, 19.428], [-9.734, 6.966, 21.034], [-6.611, 7.857, 21.03], [0.069, 1.17, 21.037], [-8.849, 10.083, 21.042], [-2.142, 3.407, 21.031], [0.968, 4.289, 21.037], [-4.369, 5.639, 21.025], [-1.25, 6.522, 21.023], [-3.489, 8.753, 21.035], [-7.088, 9.617, 21.044], [-7.979, 6.492, 21.034], [2.712, 3.817, 21.039], [-10.213, 8.72, 21.048], [0.501, 6.052, 21.03], [-0.399, 2.927, 21.043], [-5.745, 4.265, 21.035], [-2.613, 5.162, 21.031], [-4.851, 7.391, 21.035]]}}], "notes_on_the_results": {"notes": ["in cells 1, 2 and 3 the two interfaces together are rich in the semiconductor's anions, as the search could choose among a face's endings and add atoms; a real contact with fewer to draw on could have another barrier", "the search could add or remove atoms at the chemical potentials given, as if from a reservoir, and the interface energy includes what that gained; had the two crystals been their only source, with pure elements left over or the alloy's proportions shifted, the same cells would give 2.09 J/m², or less if those elements reacted in turn", "along (001) this ordered alloy is a stack of pure planes, and the search tried only three of each face's four endings, so which parent compound's layer meets the contact, and a surplus of up to a plane, may come from that limit or from only a slight preference"]}, "run_times": ["structure search with the learned potential PET-MAD, 7 runs (156 to 264 atoms): 695 to 1,589 s each on 16 vCPUs (AMD EPYC).", "r²SCAN relaxation in our DFT code, 3 runs (203 to 258 atoms): 319 to 666 s each on 16 vCPUs (AMD EPYC, Intel Xeon).", "r²SCAN single point in our DFT code (213 atoms): 1,621 s on 16 vCPUs (AMD EPYC).", "r²SCAN single point in our DFT code (258 atoms): 236 s on 60 vCPUs (Intel Xeon).", "r²SCAN single point in our DFT code (203 atoms): 249 s on 16 vCPUs (Intel Xeon)."]}